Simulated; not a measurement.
{"material": "WTe₂ on PtSSe", "family": "stacked monolayers of transition-metal dichalcogenides", "design": {"first": "PtSSe", "second": "WTe2"}, "what": "The band offsets of one monolayer on another. The barrier for an electron is the second sheet's conduction edge less the first's, and for a hole the first's valence edge less the second's. Where a sheet's two faces are of different elements, the one named last faces the other sheet. A polar sheet's free structure may be given either way up. No sheet's stability was tested. Structures are Cartesian, in Å.", "method": "Each free sheet is relaxed in r²SCAN+rVV10 within its structure type, after a rough relaxation in PBEsol. Its band edges against the vacuum are HSE06's, with r²SCAN's shift by spin–orbit coupling. A slightly strained common cell, relaxed in r²SCAN+rVV10, adds the dipole that joining makes. It stands for a twisted or incommensurate stack, on which the spacing and binding depend. The sheets' mixing of states and screening of each other are left out, as are excitons, and an alloy is one ordered cell. All is in VASP, without spin polarisation.", "check_against_measurements": {"summary": "Five measured barriers for electrons, all between dichalcogenides of Mo, W or Pt, were missed by 0.07 eV on average, and the difference between two that share a sheet by 0.13 eV, against 0.29 for predicting no change. Three are differences of excitons' energies that neglect their binding, so are probably too small (Baranowski 2017, Catanzaro 2023, Zhao 2024), one is converted from a valence offset (Li 2021, with Goryca 2019's gaps), and the only one from tunnelling spectra was missed by 0.26 eV (Zhang 2025). No polar sheet, no sheet of Zr, Hf or Pd, and no gap or binding energy was checked.", "properties": {"barrier for electrons": {"bar": "missed, with only five measured junctions and four independent changes, where it asks for six of each (their error in a change was 0.13 eV, against 0.29 for predicting none)", "least_change_taken_as_resolved": "0.3 eV"}}, "failed": {"barrier for holes": "an error in a change of 1.12 eV, against a bar of 0.35 and 1.07 for predicting no change, mostly through three doubtful measurements among nine"}}, "warnings": ["This is the prismatic form of WTe₂. The monolayer that is grown has the distorted 1T′ structure instead, with a far smaller gap (Tang et al., arXiv:1703.03151)."], "caution": "Some of these results are doubtful; see the notes after them.", "first": {"name": "PtSSe", "formula": "PtSeS", "structure_type": "octahedra, like CdI₂", "edges_against_the_facing_vacuum_eV": {"r2SCAN": {"valence": -5.9, "conduction": -4.115}, "HSE06": {"valence": -6.179, "conduction": -3.911}, "HSE06_with_spin_orbit_shift": {"valence": -6.042, "conduction": -3.931}}, "edges_in_this_cell's_zone": ["Γ", "0.45 Å⁻¹ from Γ"], "gap_eV": 2.111, "least_direct_gap_eV": 2.29, "vacuum_rise_from_far_to_facing_side_eV": -0.744, "before_relaxing": {"symbols": ["S", "Pt", "Se"], "cell": [[3.4463, 0.0, 0.0], [-1.72315, 2.984583, 0.0], [0.0, 0.0, 16.970596]], "positions": [[-0.0, 1.989722, 7.0], [0.0, 0.0, 8.359818], [1.72315, 0.994861, 9.970596]]}, "relaxed": {"symbols": ["S", "Pt", "Se"], "cell": [[3.606292, 0.0, 0.0], [-1.803146, 3.12314, 0.0], [0.0, 0.0, 16.576884]], "positions": [[-0.0, 2.082093, 7.0], [-0.0, 0.0, 8.224162], [1.803146, 1.041047, 9.576884]]}}, "second": {"name": "WTe2", "formula": "WTe2", "structure_type": "trigonal prisms, like MoS₂", "edges_against_the_facing_vacuum_eV": {"r2SCAN": {"valence": -4.834, "conduction": -3.668}, "HSE06": {"valence": -4.999, "conduction": -3.532}, "HSE06_with_spin_orbit_shift": {"valence": -4.718, "conduction": -3.578}}, "edges_in_this_cell's_zone": ["K", "K"], "gap_eV": 1.139, "least_direct_gap_eV": 1.139, "vacuum_rise_from_far_to_facing_side_eV": -0.0, "before_relaxing": {"symbols": ["Te", "W", "Te"], "cell": [[3.6025, 0.0, 0.0], [-1.80125, 3.119857, 0.0], [0.0, 0.0, 17.598054]], "positions": [[-0.0, 2.079904, 7.0], [0.0, 0.0, 8.799027], [-0.0, 2.079904, 10.598054]]}, "relaxed": {"symbols": ["Te", "W", "Te"], "cell": [[3.541878, 0.0, 0.0], [-1.770939, 3.067357, 0.0], [0.0, 0.0, 17.598324]], "positions": [[-0.0, 2.044904, 7.0], [-0.0, 0.0, 8.799162], [-0.0, 2.044904, 10.598324]]}}, "alignment": "type II, with electrons in PtSSe and holes in WTe₂, 0.91 eV apart", "barriers_from_first_into_second_eV": {"electron": 0.233, "hole": -1.205}, "stack": {"principal_strains": [[-0.0089, -0.0089], [0.0091, 0.0091]], "spacing_A": 3.694, "rigid_binding_meV_per_A2": 15.94, "rise_of_second_sheet_by_the_dipole_eV": -0.119, "before_relaxing": {"symbols": ["S", "Pt", "Se", "S", "Pt", "Se", "S", "Pt", "Se", "S", "Pt", "Se", "S", "Pt", "Se", "S", "Pt", "Se", "S", "Pt", "Se", "Te", "W", "Te", "Te", "W", "Te", "Te", "W", "Te", "Te", "W", "Te", "Te", "W", "Te", "Te", "W", "Te", "Te", "W", "Te"], "cell": [[9.456523, 0.0, 0.0], [-4.728262, 8.189591, 0.0], [0.0, 0.0, 23.604208]], "positions": [[4.052796, 0.779961, 7.0], [6.079193, 1.169942, 8.224162], [4.728261, 2.729864, 9.576884], [3.37733, 4.289786, 7.0], [5.403727, 4.679766, 8.224162], [4.052795, 6.239688, 9.576884], [0.675466, 1.949903, 7.0], [2.701864, 2.339883, 8.224162], [1.350931, 3.899805, 9.576884], [2.701863, 7.79961, 7.0], [0.0, 0.0, 8.224162], [8.105591, 1.559922, 9.576884], [-0.0, 5.459727, 7.0], [2.026397, 5.849708, 8.224162], [0.675465, 7.40963, 9.576884], [6.75466, 3.119844, 7.0], [-0.675466, 3.509825, 8.224162], [-2.026399, 5.069747, 9.576884], [-3.37733, 6.629669, 7.0], [-1.350933, 7.019649, 8.224162], [2.026398, 0.38998, 9.576884], [2.336397, 5.239747, 16.604208], [1.660931, 7.189649, 14.805046], [2.336397, 5.239747, 13.005884], [5.038261, 2.899864, 16.604208], [4.362795, 4.849766, 14.805046], [5.038261, 2.899864, 13.005884], [7.740125, 0.559981, 16.604208], [7.064659, 2.509883, 14.805046], [7.740125, 0.559981, 13.005884], [-1.040933, 4.069806, 16.604208], [-1.716398, 6.019708, 14.805046], [-1.040933, 4.069806, 13.005884], [1.660932, 1.729923, 16.604208], [0.985466, 3.679825, 14.805046], [1.660932, 1.729923, 13.005884], [-0.365467, 7.57963, 16.604208], [3.68733, 1.339942, 14.805046], [-0.365467, 7.57963, 13.005884], [5.713727, 6.409689, 16.604208], [0.31, 0.17, 14.805046], [5.713727, 6.409689, 13.005884]]}, "relaxed": {"symbols": ["S", "Pt", "Se", "S", "Pt", "Se", "S", "Pt", "Se", "S", "Pt", "Se", "S", "Pt", "Se", "S", "Pt", "Se", "S", "Pt", "Se", "Te", "W", "Te", "Te", "W", "Te", "Te", "W", "Te", "Te", "W", "Te", "Te", "W", "Te", "Te", "W", "Te", "Te", "W", "Te"], "cell": [[9.456523, 0.0, 0.0], [-4.728262, 8.189591, 0.0], [0.0, 0.0, 23.88225]], "positions": [[4.052545, 0.77951, 7.000589], [6.080223, 1.169533, 8.238626], [4.725179, 2.728303, 9.605803], [3.377464, 4.289277, 7.00008], [5.403705, 4.681185, 8.24027], [4.050015, 6.239162, 9.61607], [0.67324, 1.949235, 7.001103], [2.700367, 2.339182, 8.239384], [1.348418, 3.90037, 9.616395], [2.702777, 7.798357, 7.001422], [-0.00015, 3.3e-05, 8.242532], [8.107217, 1.565553, 9.612195], [0.000383, 5.46037, 7.0], [2.026981, 5.849859, 8.240075], [0.679514, 7.406708, 9.611883], [6.755145, 3.120349, 7.000369], [-0.674935, 3.509683, 8.239698], [-2.025514, 5.071051, 9.614696], [-3.376746, 6.630853, 7.002035], [-1.35179, 7.01955, 8.240466], [2.028006, 0.387418, 9.614886], [2.336339, 5.23984, 16.881625], [1.659942, 7.189274, 15.094407], [2.335586, 5.240628, 13.303072], [5.038364, 2.899923, 16.88225], [4.362638, 4.85185, 15.094322], [5.041205, 2.901424, 13.31493], [7.740313, 0.559918, 16.8819], [7.066067, 2.509637, 15.094754], [7.737862, 0.555987, 13.308019], [-1.041005, 4.069848, 16.881319], [-1.717136, 6.018661, 15.09445], [-1.03785, 4.067752, 13.304146], [1.66089, 1.729785, 16.881715], [0.98598, 3.680075, 15.094105], [1.659794, 1.733902, 13.305037], [-0.365538, 7.579434, 16.881825], [3.686368, 1.339914, 15.09475], [-0.369542, 7.579426, 13.307805], [5.713884, 6.409783, 16.881679], [0.311262, 0.169875, 15.093216], [5.716009, 6.409483, 13.303636]]}}, "notes_on_the_results": {"warnings": ["One barrier is too near zero for this method to settle the type of alignment."]}, "run_times": ["r²SCAN+rVV10 relaxation of a free sheet in VASP, on 9×9 k-points, 2 runs (3 atoms): 290 to 334 s each on 16 vCPUs (Intel Xeon).", "r²SCAN and HSE06 bands of a free sheet in VASP, on 18×18 k-points, 2 runs (3 atoms): 274 to 364 s each on 16 vCPUs (AMD EPYC).", "r²SCAN bands of a free sheet with spin–orbit coupling in VASP, on 36×36 k-points, 2 runs (3 atoms): 374 to 452 s each on 16 vCPUs (AMD EPYC, Intel Xeon).", "r²SCAN+rVV10 search for the stack's spacing in VASP, on 3×3 k-points (42 atoms): 1,069 s on 16 vCPUs (AMD EPYC).", "r²SCAN+rVV10 relaxation of the stack in VASP, on 3×3 k-points (42 atoms): 1,110 s on 16 vCPUs (Intel Xeon).", "r²SCAN+rVV10 energy and dipole of the stack in VASP, on 3×3 k-points (42 atoms): 768 s on 16 vCPUs (AMD EPYC).", "r²SCAN+rVV10 energy and dipole of the stack's lower sheet in VASP, on 3×3 k-points (21 atoms): 204 s on 16 vCPUs (AMD EPYC).", "r²SCAN+rVV10 energy and dipole of the stack's upper sheet in VASP, on 3×3 k-points (21 atoms): 339 s on 16 vCPUs (AMD EPYC)."]}